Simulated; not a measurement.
{"series": "Guests put into the same voids of amorphous Ru₅₀Zr₅₀, in which only the guest changes", "guest": "Sb", "host": "amorphous Ru₅₀Zr₅₀", "what": "One extra Sb atom, put in turn into each cell's roomiest void and the roomiest that lies 4.5 Å or more from that, and the lowest way that was found out of the place in which it comes to rest. That can be the site of a host atom, which it has pushed away. These are single hops, often uphill or with neighbours moving too, and not a path across the film.", "method": "Plane-wave PAW DFT in our DFT code, in neutral cells at the host's own lattice, with a Gaussian smearing of 0.1 eV and no vibrational terms. r²SCAN relaxed the atoms to about 0.025 eV/Å, and ran climbing-image elastic bands to 0.06, at the one k-point (¼, ¼, ¼) and without the program's default test that a top has only one unstable direction. Its energies are single points with a search for lower electronic states, on a shifted 2×2×2 mesh, with a smooth cutoff centred on 510 eV, and are extrapolated to no smearing. PBEsol and RPBE have the same structures, scaled to the host's volume in that functional, with no relaxation or search of their own, so a very low barrier can come out negative. They start from r²SCAN's state, or for a foreign guest from V to Ni afresh, with a moment on it.", "search": "The learned potential PET-MAD-S 1.6 let the guest fall, up to six times, to any lower state that it found within 2 Å or behind a barrier under 0.3 eV. It then pulled it in up to 16 directions until it rested in a well 2 Å or more away, and relaxed up to six of those paths. r²SCAN ran up to four of the lowest. From r²SCAN's start, another learned potential then made bands to up to 32 points around the guest, and r²SCAN ran up to three of the lowest. Where r²SCAN met a lower start, both searches proposed again from there, for up to six rounds in all. r²SCAN's lowest band from the last start that moves the guest 1.8 Å or more is given, with any that ends in a well preferred.", "definitions": "The solution energy is the cell's with the guest, less the host's and that of an atom of the guest's element. Where the host relaxed to a lower state once the guest was taken out, that state is the reference (host_settled_by_eV). The barrier is the path's top over its start, and the top over the element is the sum of those two. Any settling of the glass along the path counts in its top and end. An element's reference is its crystal, relaxed in each functional: rhombohedral Sb. A rate is (kT/h) exp(−barrier/kT), with that prefactor assumed, for a guest that is already at the start. It ignores the hop back, and so is no rate of diffusion. Neighbours lie within 0.45 Å of the sum of the two covalent radii. Charges and volumes are Bader's, and are null where the program warned of unstable basins at or beside the guest, and for Be, whose charges proved erratic. Moments are Hirshfeld's, and in a host that is otherwise no magnet a small one on the cell alone may be an artefact. atoms_near lists those within 3.6 Å of the guest, by their x, y and z from it in Å. band is at the one k-point, and gives each image's distance of the guest from its start in Å, and its energy in eV. Of the other bands, an unfinished one was usually stopped as too high, so its top is no saddle, and one to no well ends under 0.05 eV below its top. band's_warnings are the program's own codes. estimated_change_at_a_relaxed_volume_eV comes from the pressures and the bulk modulus, and isn't included in any value.", "lab_check": "This missed its check. In 16 scored cases in glasses of metals alone, the main method's mean barrier was on average 48% from the measured activation energy of diffusion (Hahn et al., 1987; Dörner and Mehrer, 1991; Sharma et al., 1994; Faupel et al., 2003; Rigoni et al., 2024), and too low in all, where our mark was 20%. So these single hops' barriers and rates shouldn't be taken for those of long-range diffusion. Changes between guests in one glass were off by a mean of 0.18 eV, or 65% of their measured size, and 8 of the 8 over 0.3 eV had the right sign. Ag's mean barrier in CuZr was 32% over a doubtful measurement that we had set aside beforehand. No solution energy was checked.", "known_errors": "Sites differ, so in nitrides and carbides a case's mean solution energy has a standard error of about 0.24 eV (34% of its typical size), and its mean barrier one of 0.23 eV (18%). In other hosts those are 0.16 eV (26%) and 0.18 eV (16%). A missed path leaves a barrier too high, and a missed site leaves a solution energy too high and usually its barrier too low. A settling of the glass that no run exposed counts as binding, and leaves a solution energy too low. The later rounds of the search lowered the first round's top by over 0.1 eV in 161 of 791 voids. In 5% of hops the motion across the top is chiefly the host's, so the barrier of the guest's own step may differ. In 15 cases, a search twice as hard from another seed moved 90 solution energies by a mean of 0.24 eV (31% of their mean size): 22 down and 14 up by over 0.1 eV, and at worst by 2.0. It moved 88 barriers by a mean of 0.29 eV (22% of their mean size): 22 down and 24 up by over 0.1 eV, and at worst by 2.5. It moved those 15 cases' mean barriers by a mean of 0.16 eV (12% of their mean size). Going from the one k-point to the mesh moved 1309 barriers of voids and vacancies by a mean of 0.05 eV (5% of their mean size), and a 3×3×3 mesh then moved 16 voids' barriers by a mean of 0.02 eV (1% of their mean size). VASP's r²SCAN, on the same structures, differed from 23 barriers by a mean of 0.005 eV (0.5% of their mean size). The test of a top's order left 13 voids' barriers unchanged, 12 of them in metallic glasses. Three more, in trial cells of nitrides, gave no comparison, as the repeat found a lower start. No larger cell was tried.", "the_host": {"cells": "3 periodic cells with no surface, chosen from four or five for a low energy and no strong Bragg peak, though so small a cell can be partly ordered or demixed. Learned potentials quenched them from the melt (NEP89, under 1 GPa, at about 7 and 30 K/ps; PET-MAD-S 1.6 at about 50 K/ps). The learned PET-MAD-S 1.6 annealed each briefly and kept whichever of 570 or more local disturbances, swaps of unlike atoms among them, lowered it, and r²SCAN relaxed it to about zero stress. Such a glass can still settle further, and a deposited film can be more porous, less pure or crystalline.", "atoms_in_a_cell": {"Ru": 50, "Zr": 50}, "in_r²SCAN_without_spin": {"density_g_cm3": 8.82, "one_cell's_rough_bulk_modulus_GPa": 170, "states_at_the_Fermi_level_per_eV_and_atom": 0.71}}, "over_the_voids": {"solution_energy_eV": {"count": 6, "mean": {"PBEsol": -0.41, "RPBE": -0.2}, "r²SCAN's_standard_error": 0.17, "methods'_agreement_beyond_0.05_eV": {"on_each_member's_sign": {"agree": 3, "disagree": 2, "too_close_to_tell": 1}, "on_each_pair's_order": {"agree": 11, "disagree": 1, "too_close_to_tell": 3}}}, "barrier_eV": {"count": 6, "mean": {"r²SCAN": 1.21, "PBEsol": 1.23, "RPBE": 1.13}, "r²SCAN's_standard_error": 0.28, "methods'_agreement_beyond_0.05_eV": {"on_each_member's_sign": {"agree": 6, "disagree": 0}, "on_each_pair's_order": {"agree": 12, "disagree": 1, "too_close_to_tell": 2}}}, "top_over_the_element_eV": {"count": 6, "mean": {"r²SCAN": 0.87, "PBEsol": 0.82, "RPBE": 0.93}, "r²SCAN's_standard_error": 0.15, "methods'_agreement_beyond_0.05_eV": {"on_each_member's_sign": {"agree": 6, "disagree": 0}, "on_each_pair's_order": {"agree": 14, "disagree": 0, "too_close_to_tell": 1}}}}, "voids": [{"cell": 1, "took_the_site_of_a_host_atom": "Ru", "solution_energy_eV": {"PBEsol": -1.18, "RPBE": -0.86}, "barrier_eV": {"r²SCAN": 2.0, "PBEsol": 2.15, "RPBE": 1.92}, "top_over_the_element_eV": {"r²SCAN": 1.01, "PBEsol": 0.98, "RPBE": 1.06}, "end_over_start_eV": {"r²SCAN": 1.49, "PBEsol": 1.7, "RPBE": 1.43}, "log10_of_the_hop's_rate_per_s": {"100 °C": {"r²SCAN": -14.1, "PBEsol": -16.2, "RPBE": -13.1, "spread": 3.1}, "400 °C": {"r²SCAN": -1.8, "PBEsol": -3.0, "RPBE": -1.2, "spread": 1.8}}, "in_r²SCAN": {"start's_distance_from_the_void_Å": 1.9, "at_the_start": {"neighbours": {"Ru": {"count": 4, "shortest_Å": 2.68, "mean_Å": 2.78}, "Zr": {"count": 7, "shortest_Å": 2.94, "mean_Å": 3.07}}, "charge_e": -0.81, "volume_Å³": 24.0, "moment_μB": 0.0, "atoms_near": "Ru -0.13 -2.59 0.67; Ru -2.29 0.85 -1.33; Ru 1.86 -0.93 1.90; Ru -0.69 2.76 0.06; Zr 0.74 1.70 2.28; Zr 2.86 0.67 -0.31; Zr -2.71 0.08 1.24; Zr 0.81 2.01 -2.09; Zr -2.00 -2.05 -1.12; Zr 1.01 -2.12 -2.01; Zr -0.44 -1.24 3.20; Ru 2.69 -2.32 -0.06"}, "host_atoms_displaced_over_1_Å_at_the_start": {"Ru": 1}, "rise_in_the_cell's_pressure_on_insertion_GPa": 1.82, "estimated_change_at_a_relaxed_volume_eV": {"solution_energy": -0.11, "barrier": -0.16}, "at_the_top": {"neighbours": {"Ru": {"count": 2, "shortest_Å": 2.63, "mean_Å": 2.72}, "Zr": {"count": 7, "shortest_Å": 2.87, "mean_Å": 3.11}}, "charge_e": -1.0, "volume_Å³": 27.2, "moment_μB": 0.0, "atoms_near": "Ru 0.53 2.32 1.13; Ru -2.70 -0.23 0.70; Zr -0.40 -0.48 -2.80; Zr -1.15 -0.75 2.63; Zr 1.91 1.88 -1.42; Zr -1.39 -2.70 0.09; Zr 3.14 -0.16 0.50; Zr -1.13 2.66 -1.59; Zr 1.59 -2.83 -0.84; Ru 0.74 -2.89 1.82; Ru 2.29 -0.99 -2.52"}, "moving_most_across_the_top": "Ru, 2.8 Å from the guest", "at_the_end": {"neighbours": {"Ru": {"count": 2, "shortest_Å": 2.69, "mean_Å": 2.8}, "Zr": {"count": 7, "shortest_Å": 2.85, "mean_Å": 3.01}}, "charge_e": -1.11, "volume_Å³": 27.8, "moment_μB": 0.0}, "jump_Å": 2.51, "neighbours_left_behind": 6, "other_atoms_that_moved_over_1_Å": ["Ru 2.7", "Ru 2.0", "Ru 1.3"], "band": [[0.0, 0.0], [0.2, 0.18], [0.6, 0.52], [1.0, 0.88], [1.3, 1.72], [1.6, 1.96], [1.9, 1.78], [2.3, 1.68], [2.4, 1.76], [2.4, 1.65], [2.5, 1.51]], "other_bands'_tops_eV": ["2.35 (unfinished)", "3.09 (unfinished)", "3.19 (unfinished)"], "moved_with_spin": false, "rise_in_the_cell's_pressure_from_start_to_top_GPa": 1.04}}, {"cell": 1, "took_the_site_of_a_host_atom": "Zr", "solution_energy_eV": {"r²SCAN": -0.35, "PBEsol": -0.6, "RPBE": -0.23}, "barrier_eV": {"r²SCAN": 0.94, "PBEsol": 1.11, "RPBE": 0.95}, "top_over_the_element_eV": {"r²SCAN": 0.59, "PBEsol": 0.51, "RPBE": 0.72}, "end_over_start_eV": {"r²SCAN": 0.0, "PBEsol": 0.19, "RPBE": 0.01}, "log10_of_the_hop's_rate_per_s": {"100 °C": {"r²SCAN": 0.2, "PBEsol": -2.1, "RPBE": 0.1, "spread": 2.3}, "400 °C": {"r²SCAN": 6.1, "PBEsol": 4.8, "RPBE": 6.0, "spread": 1.3}}, "in_r²SCAN": {"start's_distance_from_the_void_Å": 2.2, "at_the_start": {"neighbours": {"Ru": {"count": 5, "shortest_Å": 2.74, "mean_Å": 2.82}, "Zr": {"count": 6, "shortest_Å": 3.02, "mean_Å": 3.15}}, "charge_e": -0.47, "volume_Å³": 23.4, "moment_μB": 0.0, "atoms_near": "Ru 1.20 -1.12 -2.20; Ru 1.26 2.37 0.63; Ru -1.53 -2.23 0.60; Ru 0.81 -1.29 2.36; Ru -2.89 0.51 0.66; Zr 1.16 -2.79 -0.08; Zr -0.67 0.94 -2.85; Zr -1.39 2.74 0.33; Zr -0.19 1.21 2.87; Zr 2.74 0.19 1.76; Zr -2.66 -1.18 -1.58"}, "host_atoms_displaced_over_1_Å_at_the_start": {"Zr": 2}, "rise_in_the_cell's_pressure_on_insertion_GPa": 1.51, "estimated_change_at_a_relaxed_volume_eV": {"solution_energy": -0.08, "barrier": -0.12}, "at_the_top": {"neighbours": {"Ru": {"count": 2, "shortest_Å": 2.71, "mean_Å": 2.72}, "Zr": {"count": 7, "shortest_Å": 2.93, "mean_Å": 3.08}}, "charge_e": -1.03, "volume_Å³": 27.9, "moment_μB": 0.0, "atoms_near": "Ru 0.43 2.06 1.71; Ru 0.61 -2.09 -1.64; Zr -1.59 0.24 -2.45; Zr 0.04 -2.81 0.90; Zr 2.65 1.35 -0.44; Zr 2.03 -0.42 2.26; Zr -2.24 2.01 0.81; Zr -0.91 0.17 3.11; Zr 0.00 3.06 -1.14"}, "moving_most_across_the_top": "the guest", "at_the_end": {"neighbours": {"Ru": {"count": 2, "shortest_Å": 2.67, "mean_Å": 2.68}, "Zr": {"count": 8, "shortest_Å": 2.78, "mean_Å": 3.02}}, "charge_e": -1.18, "volume_Å³": 25.7, "moment_μB": 0.0}, "jump_Å": 1.95, "neighbours_left_behind": 5, "other_atoms_that_moved_over_1_Å": ["Zr 2.4", "Zr 1.3"], "band": [[0.0, 0.0], [0.1, 0.17], [0.1, 0.48], [0.4, 0.62], [0.8, 0.87], [1.2, 0.98], [1.5, 0.97], [1.6, 0.95], [1.8, 0.65], [1.9, 0.28], [1.9, 0.01]], "other_bands'_tops_eV": ["1.13", "1.19 (unfinished)", "1.84 (unfinished)", "3.71 (unfinished)"], "moved_with_spin": false, "rise_in_the_cell's_pressure_from_start_to_top_GPa": 0.9}}, {"cell": 2, "took_the_site_of_a_host_atom": "Ru", "solution_energy_eV": {"PBEsol": -0.59, "RPBE": -0.49}, "barrier_eV": {"PBEsol": 2.02, "RPBE": 1.88}, "top_over_the_element_eV": {"PBEsol": 1.44, "RPBE": 1.39}, "end_over_start_eV": {"PBEsol": 0.3}, "log10_of_the_hop's_rate_per_s": {"100 °C": {"r²SCAN": -15.3, "PBEsol": -14.4, "RPBE": -12.6, "spread": 2.7}, "400 °C": {"r²SCAN": -2.5, "PBEsol": -2.0, "RPBE": -1.0, "spread": 1.5}}, "in_r²SCAN": {"start's_distance_from_the_void_Å": 2.0, "at_the_start": {"neighbours": {"Ru": {"count": 3, "shortest_Å": 2.83, "mean_Å": 2.85}, "Zr": {"count": 8, "shortest_Å": 2.88, "mean_Å": 3.1}}, "charge_e": -1.05, "volume_Å³": 26.5, "moment_μB": 0.0}, "host_atoms_displaced_over_1_Å_at_the_start": {"Ru": 3}, "rise_in_the_cell's_pressure_on_insertion_GPa": 2.47, "estimated_change_at_a_relaxed_volume_eV": {"solution_energy": -0.2, "barrier": -0.09}, "at_the_top": {"neighbours": {"Ru": {"count": 2, "shortest_Å": 2.91, "mean_Å": 2.91}, "Zr": {"count": 7, "shortest_Å": 2.76, "mean_Å": 2.95}}, "charge_e": -1.06, "volume_Å³": 25.6, "moment_μB": 0.0, "atoms_near": "Zr 1.53 -0.64 -2.21; Zr -1.17 2.47 0.44; Ru 0.95 2.24 -1.59; Ru 2.38 1.28 1.11; Zr 0.23 0.70 2.84; Zr 0.15 -2.92 -0.31; Zr -2.24 -0.73 1.87; Zr 2.33 -1.39 1.32; Zr -1.20 1.22 -2.71; Ru -1.45 -1.50 -2.60; Ru 0.18 -2.26 2.75"}, "moving_most_across_the_top": "the guest", "at_the_end": {"neighbours": {"Ru": {"count": 4, "shortest_Å": 2.64, "mean_Å": 2.81}, "Zr": {"count": 7, "shortest_Å": 2.93, "mean_Å": 3.13}}, "charge_e": -0.76, "volume_Å³": 24.7, "moment_μB": 0.0}, "jump_Å": 3.16, "neighbours_left_behind": 8, "other_atoms_that_moved_over_1_Å": ["Zr 2.6"], "band": [[0.0, 0.0], [0.1, 0.32], [1.1, 0.74], [1.2, 1.21], [1.1, 1.66], [1.3, 2.2], [2.0, 1.43], [2.4, 1.07], [2.9, 1.6], [3.0, 0.7], [3.2, 0.41]], "other_bands'_tops_eV": ["2.26", "3.09", "3.00 (unfinished)", "3.07 (unfinished)"], "proposed_paths_that_gave_no_band": 2, "moved_with_spin": false, "rise_in_the_cell's_pressure_from_start_to_top_GPa": 0.51}}, {"cell": 2, "barrier_eV": {"RPBE": 0.4}, "end_over_start_eV": {"PBEsol": 0.05, "RPBE": 0.06}, "log10_of_the_hop's_rate_per_s": {"100 °C": {"r²SCAN": 7.2, "PBEsol": 7.2, "RPBE": 7.5, "spread": 0.3}, "400 °C": {"r²SCAN": 10.0, "PBEsol": 10.0, "RPBE": 10.2, "spread": 0.2}}, "in_r²SCAN": {"start's_distance_from_the_void_Å": 1.4, "at_the_start": {"neighbours": {"Ru": {"count": 4, "shortest_Å": 2.79, "mean_Å": 2.84}, "Zr": {"count": 7, "shortest_Å": 2.82, "mean_Å": 3.1}}, "charge_e": -0.9, "volume_Å³": 25.4, "moment_μB": 0.0, "atoms_near": "Ru 0.96 2.55 0.60; Zr -1.51 1.66 1.72; Ru -2.61 -0.85 -0.69; Zr 1.74 -2.24 -0.31; Ru 0.18 -1.36 2.51; Ru 1.90 0.70 2.05; Zr -0.14 -0.57 -2.98; Zr -1.47 -2.63 0.79; Zr 0.47 2.38 -2.03; Zr 3.01 0.95 -0.60; Zr -2.68 1.60 -1.56"}, "host_atoms_displaced_over_1_Å_at_the_start": {"Zr": 1}, "rise_in_the_cell's_pressure_on_insertion_GPa": 2.44, "estimated_change_at_a_relaxed_volume_eV": {"solution_energy": -0.2, "barrier": -0.04}, "at_the_top": {"neighbours": {"Ru": {"count": 2, "shortest_Å": 2.66, "mean_Å": 2.85}, "Zr": {"count": 7, "shortest_Å": 2.87, "mean_Å": 3.06}}, "charge_e": -1.11, "volume_Å³": 28.0, "moment_μB": 0.0, "atoms_near": "Ru -2.60 -0.54 -0.25; Zr 2.35 -1.64 0.15; Zr -0.32 1.97 2.13; Zr -0.76 -2.50 1.33; Zr -1.88 1.95 -1.14; Zr 0.94 -0.26 -2.83; Ru 0.97 -0.88 2.73; Zr 1.35 2.54 -1.47; Zr -0.16 -3.10 -1.73"}, "moving_most_across_the_top": "the guest", "at_the_end": {"neighbours": {"Ru": {"count": 1, "shortest_Å": 2.63, "mean_Å": 2.63}, "Zr": {"count": 9, "shortest_Å": 2.86, "mean_Å": 3.1}}, "charge_e": -1.37, "volume_Å³": 29.3, "moment_μB": 0.0}, "jump_Å": 2.4, "neighbours_left_behind": 5, "other_atoms_that_moved_over_1_Å": ["Ru 2.1", "Zr 1.6", "Zr 1.2"], "band": [[0.0, 0.0], [0.1, 0.08], [0.6, 0.41], [1.1, 0.51], [1.4, 0.46], [1.7, 0.34], [1.9, 0.23], [2.1, 0.18], [2.2, 0.12], [2.4, 0.09]], "other_bands'_tops_eV": ["0.51", "0.97", "1.08", "0.96 (unfinished)", "1.48 (unfinished)"], "moved_with_spin": false, "rise_in_the_cell's_pressure_from_start_to_top_GPa": 0.23}}, {"cell": 3, "barrier_eV": {"PBEsol": 0.9, "RPBE": 0.78}, "end_over_start_eV": {"PBEsol": 0.69, "RPBE": 0.6}, "log10_of_the_hop's_rate_per_s": {"100 °C": {"r²SCAN": 0.9, "PBEsol": 0.7, "RPBE": 2.4, "spread": 1.7}, "400 °C": {"r²SCAN": 6.5, "PBEsol": 6.4, "RPBE": 7.3, "spread": 0.9}}, "in_r²SCAN": {"start's_distance_from_the_void_Å": 0.8, "at_the_start": {"neighbours": {"Ru": {"count": 4, "shortest_Å": 2.63, "mean_Å": 2.71}, "Zr": {"count": 6, "shortest_Å": 2.86, "mean_Å": 2.95}}, "charge_e": -0.74, "volume_Å³": 23.0, "moment_μB": 0.0, "atoms_near": "Ru -2.32 0.48 -1.13; Ru 2.23 -1.41 0.62; Ru 1.87 -0.50 -1.93; Ru 0.79 1.51 2.15; Zr 2.15 1.84 -0.40; Zr 0.21 -1.24 2.57; Zr -0.83 -1.99 -1.99; Zr -2.59 0.06 1.48; Zr -0.31 1.45 -2.63; Zr -0.95 2.89 0.38"}, "host_atoms_displaced_over_1_Å_at_the_start": {"Ru": 1, "Zr": 3}, "rise_in_the_cell's_pressure_on_insertion_GPa": 1.63, "estimated_change_at_a_relaxed_volume_eV": {"solution_energy": -0.09, "barrier": -0.06}, "at_the_top": {"neighbours": {"Ru": {"count": 2, "shortest_Å": 2.58, "mean_Å": 2.61}, "Zr": {"count": 6, "shortest_Å": 2.81, "mean_Å": 2.9}}, "charge_e": -0.97, "volume_Å³": 25.2, "moment_μB": 0.0, "atoms_near": "Ru -1.96 -0.63 -1.57; Ru 1.44 0.91 2.02; Zr -2.28 -1.08 1.23; Zr 2.58 0.95 -0.59; Zr -0.19 2.83 0.22; Zr 0.71 -1.97 2.07; Zr 0.13 -2.36 -1.76; Zr 0.34 0.82 -2.93; Ru 2.67 -2.25 0.22; Ru 2.43 -1.19 -2.30"}, "moving_most_across_the_top": "the guest", "at_the_end": {"neighbours": {"Ru": {"count": 3, "shortest_Å": 2.64, "mean_Å": 2.71}, "Zr": {"count": 6, "shortest_Å": 2.81, "mean_Å": 2.94}}, "charge_e": -0.91, "volume_Å³": 24.6, "moment_μB": 0.0}, "jump_Å": 2.06, "neighbours_left_behind": 4, "other_atoms_that_moved_over_1_Å": ["Ru 1.6", "Ru 1.5", "Zr 1.5", "Ru 1.2", "Zr 1.1"], "band": [[0.0, 0.0], [0.2, 0.18], [0.4, 0.41], [1.0, 0.89], [1.6, 0.6], [1.7, 0.48], [1.9, 0.65], [1.8, 0.76], [1.8, 0.6], [1.9, 0.73], [2.1, 0.72]], "band's_warnings": ["neb_end_point"], "other_bands'_tops_eV": ["0.90", "0.90", "1.31 (unfinished)", "1.49 (unfinished)", "1.54 (unfinished)", "1.71 (unfinished)"], "proposed_paths_that_gave_no_band": 1, "moved_with_spin": false, "rise_in_the_cell's_pressure_from_start_to_top_GPa": 0.49}}, {"cell": 3, "took_the_site_of_a_host_atom": "Ru", "solution_energy_eV": {"r²SCAN": -0.12, "RPBE": 0.07}, "barrier_eV": {"r²SCAN": 0.92, "PBEsol": 0.79, "RPBE": 0.82}, "top_over_the_element_eV": {"r²SCAN": 0.8, "PBEsol": 0.69}, "end_over_start_eV": {"r²SCAN": -0.15, "PBEsol": -0.43, "RPBE": -0.33}, "log10_of_the_hop's_rate_per_s": {"100 °C": {"r²SCAN": 0.4, "PBEsol": 2.2, "RPBE": 1.8, "spread": 1.8}, "400 °C": {"r²SCAN": 6.2, "PBEsol": 7.2, "RPBE": 7.0, "spread": 1.0}}, "in_r²SCAN": {"start's_distance_from_the_void_Å": 1.9, "at_the_start": {"neighbours": {"Ru": {"count": 4, "shortest_Å": 2.58, "mean_Å": 2.84}, "Zr": {"count": 7, "shortest_Å": 2.92, "mean_Å": 3.11}}, "charge_e": -0.76, "volume_Å³": 24.8, "moment_μB": 0.0, "atoms_near": "Ru 1.28 -2.02 0.95; Ru -0.89 2.10 1.50; Ru -1.77 1.68 -1.44; Zr 0.80 2.74 -0.63; Zr 1.76 -0.17 -2.37; Zr -2.99 0.40 0.53; Zr -0.39 -1.00 2.88; Zr -1.76 -1.24 -2.30; Zr -1.18 -2.95 0.45; Ru 0.42 -2.61 -1.84; Zr 1.75 1.63 2.38; Ru -0.09 1.52 -3.20"}, "host_atoms_displaced_over_1_Å_at_the_start": {"Ru": 2, "Zr": 1}, "rise_in_the_cell's_pressure_on_insertion_GPa": 2.22, "estimated_change_at_a_relaxed_volume_eV": {"solution_energy": -0.17, "barrier": 0.04}, "at_the_top": {"neighbours": {"Ru": {"count": 4, "shortest_Å": 2.57, "mean_Å": 2.78}, "Zr": {"count": 6, "shortest_Å": 2.87, "mean_Å": 3.03}}, "charge_e": -0.76, "volume_Å³": 24.1, "moment_μB": 0.0, "atoms_near": "Ru 0.29 -2.55 -0.06; Ru -1.87 0.11 -1.92; Ru -1.61 2.06 0.68; Zr -0.11 2.24 -1.80; Zr 1.33 2.22 1.32; Zr -1.32 -1.64 2.02; Zr 2.78 0.67 -1.24; Zr 2.32 -1.53 1.50; Ru -0.51 0.81 3.03; Zr 0.49 -0.69 -3.12"}, "moving_most_across_the_top": "Ru, 2.7 Å from the guest", "at_the_end": {"neighbours": {"Ru": {"count": 2, "shortest_Å": 2.65, "mean_Å": 2.73}, "Zr": {"count": 8, "shortest_Å": 2.8, "mean_Å": 3.06}}, "charge_e": -1.23, "volume_Å³": 27.1, "moment_μB": 0.0}, "jump_Å": 4.63, "neighbours_left_behind": 9, "other_atoms_that_moved_over_1_Å": ["Ru 2.7", "Ru 2.0", "Ru 2.0", "Ru 1.6", "Zr 1.5", "Ru 1.4", "Zr 1.2", "Ru 1.2", "Zr 1.0"], "band": [[0.0, 0.0], [0.5, 0.46], [1.3, 0.9], [1.9, 0.22], [2.6, 0.39], [3.5, 0.59], [3.9, 0.58], [4.3, 0.55], [4.5, 0.28], [4.5, 0.09], [4.6, -0.28]], "other_bands'_tops_eV": ["1.50 (unfinished)", "1.60 (unfinished)", "1.76 (unfinished)", "1.87 (unfinished)", "2.35 (unfinished)", "1.81 (unfinished)"], "moved_with_spin": false, "rise_in_the_cell's_pressure_from_start_to_top_GPa": -0.28}}], "run_times": ["a search for paths on the learned potential PET-MAD-S 1.6 (101 atoms): 3,992 s on 16 vCPUs (AMD EPYC).", "r²SCAN relaxations and elastic bands in our DFT code, for a guest in a void, 14 runs (101 atoms): 59 to 143 s each on one H100.", "searches for saddles and their ends with a learned potential, and not DFT, 6 runs (101 atoms): 82 to 150 s each on one shared H100.", "searches for lower electronic states, and single points in r²SCAN, PBEsol and RPBE, in our DFT code, 7 runs (100 to 101 atoms): 48 to 141 s each on one H100.", "a search for paths on the learned potential PET-MAD-S 1.6, 2 runs (101 atoms): 1,810 to 1,850 s each on 4 vCPUs (AMD EPYC).", "r²SCAN relaxation of an element's crystal in our DFT code (2 atoms): 18 s on 8 vCPUs (AMD EPYC).", "PBEsol relaxation of an element's crystal in our DFT code (2 atoms): 12 s on 8 vCPUs (AMD EPYC).", "RPBE relaxation of an element's crystal in our DFT code (2 atoms): 16 s on 8 vCPUs (AMD EPYC).", "searches for lower electronic states, and single points in r²SCAN, PBEsol and RPBE, in our DFT code, 2 runs (100 atoms): 42 to 43 s each on one H200."]}